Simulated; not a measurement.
{"step": "Ru(tmm)(CO)3* → Ru(tmm)(CO)2* + CO*", "covered_by": "H*, 26 in the cell, or 16.1 a nm²", "abbreviations": {"tmm": "trimethylenemethane, C4H6"}, "face": "RuAl(100)", "about": "Part of a network of reactions for the thermal atomic layer deposition of RuAl on itself. The slab was cut from the crystal at rev-vdW-DF2's lattice (a = 2.993 Å), and is 8.8 Å thick, with its lowest 57% of atoms held and Al outermost. In rev-vdW-DF2 it had the lowest surface energy of 8 endings of 5 low-index faces that aren't polar, each in its smallest cell, at chemical potentials midway between those of the film's equilibria with its two neighbouring solids. In rev-vdW-DF2's tests of this slab with Cl, CO and an adatom, a finer k-mesh than the energies' moved an energy of adsorption by up to 0.02 eV (0.9%), a wider cell (where the site was the same) by 0.02 eV (0.9%), and more held layers by 0.02 eV (1.2%), where the percentages are of those energies' mean size.", "method": "Plane-wave PAW DFT in our DFT code. rev-vdW-DF2 made the structures and vibrations, from starts that learned potentials proposed, and r²SCAN+rVV10, optB88-vdW and RPBE are single points on those structures. optB88-vdW is close kin to rev-vdW-DF2, so their agreement shows little. RPBE has no dispersion, so it binds large fragments too weakly, to the slab and to each other. A star marks what is adsorbed. Energies are electronic, with no zero-point energy unless they say so. PET-MAD ran with D3 dispersion. The slab is Al72Ru54, with its lowest 72 atoms held, in a cell of 1.61 nm² by 27.5 Å, with a dipole correction. Its k-mesh is 2×2 shifted for structures and 3×3 for energies, which are extrapolated from a Gaussian smearing of 0.2 eV. Each energy had a search for lower electronic states. rev-vdW-DF2's also tested for a magnet, and the other methods have spin only where it found one. In a bond or a structure the slab's atoms are marked (s) and the layer's (l), and z is from the slab's highest atom under the layer alone. Atoms count as bonded within 1.22 times the sum of their covalent radii plus 0.1 Å, and hollows of different stacking aren't told apart. Wavenumbers are with the slab held still, so by the reduced mass the stretch of a bond to one of its atoms is too low, by up to about half where that atom is much the lighter. The layer is held still too, so the stretch of a heavy atom's bond to one of its light atoms can be several times too low. The layer's copies are spectators, and whatever the equation names is added to them. Every structure has that same count, which stay whole on the slab but are arranged anew, and its energy is taken against the layer alone, as its own search arranged it, which needn't be the lowest way. What is added can squeeze the spectators into the rest of a small cell, which can cost more than on a wide face at this coverage. Only a metal atom that is added, bare or in a complex, may bond to spectators, and not if one of its ligands is their like. Any other bond to one counts as another species, and so as another step. Whether such a layer would form, or last at a process's temperature, isn't tested here. Each reactant and product is at its lowest found, in a cell of its own with the whole layer. But Ru(tmm)(CO)3* was sought by landing the free molecule, so a lower form may lie behind a barrier. A path may pass through such a form, and the values still count from the given one.", "the_layer_alone_in_rev-vdW-DF2": {"copies_by_their_bonds": {"H to 1 Ru": 15, "H to 1 Al": 11}}, "search": "The learned potential PET-MAD began 18 scans and 40 guesses with the bonds half made, tried tops in 112 further arrangements of the spectators, and refined the lowest. DFT tried 3 of its lowest paths, and a lower one may exist. Moves between sites, of the spectators too, are taken to be faster than the step.", "known_errors": ["Against 15 barriers of small molecules on Ru, Rh, Ir and NiAl, derived from measurements (three are those of functionals that match molecular beams, one of them RPBE), the mean absolute error was 0.41 eV (46% of the mean size) in rev-vdW-DF2, 0.50 (55%) in r²SCAN+rVV10, 0.35 (39%) in optB88-vdW and 0.16 (18%) in RPBE. On average rev-vdW-DF2 put the 7 from the gas 0.56 eV (77%) too low, the 5 splittings on the surface 0.29 eV (31%) too low and the 3 recombinations 0.28 eV (22%) too high. In rev-vdW-DF2, 29 differences between them of over 0.2 eV (0.87 on average) were 58% off, and 86% had the right sign. So rev-vdW-DF2 missed our pass mark (0.2 eV and 25%, with differences under 50% off and 85% right in sign). RPBE met it. Trends between faces are barely tested. No measured case had a halogen, a precursor or a large ligand, or was on Mo or a silicide.", "In all 26 whole reactions that were checked against tabulated enthalpies (of metal halides, carbonyls and RuO₄), all four methods put the way from the gaseous precursor to the film too far uphill, by a mean 1.6 to 1.9 eV a molecule (47% to 57% of the mean size). Their spread doesn't show this error, and how it's shared among the steps is unknown.", "That check is of clean faces. Among spectators only two values were checked, water's binding among O on Ru and CO's barrier to burning among O on Rh (with 0.44 of a layer, against the measured 0.5), and the mean absolute error was 0.18 eV (20% of the mean size) in rev-vdW-DF2, 0.33 (37%) in r²SCAN+rVV10, 0.18 (21%) in optB88-vdW and 0.27 (30%) in RPBE. These are too few for a pass.", "A lower arrangement may exist. A fragment that is no step's reactant has seldom had such a start.", "Of 161 random states and tops on covered faces, a search twice as long from another seed found one lower by over 0.1 eV for 29 (18%), by 1.12 eV at most, and only a higher one for 25. It found one for 1 of the 2 that had none.", "In 14 random cases with no spin in the narrower cells, VASP's r²SCAN+rVV10 gave the saddles' heights over their two ends within 0.008 eV of this program's on average (1.0% of their mean size), and 0.04 eV at worst."], "outcome": "The top is a saddle that was converged on DFT's forces, with a negative curvature along its mode. DFT relaxations from its two sides gave the structures before and after it. Those could stop at 0.05 eV/Å, so either may be a shelf and no true minimum.", "top_above_the_reactants_eV": {"covered": {"rev-vdW-DF2": 0.3, "RPBE": 0.5}, "clean": {"rev-vdW-DF2": 0.36, "r²SCAN+rVV10": 0.45, "optB88-vdW": 0.46, "RPBE": 0.76}}, "top_above_the_free_molecule_eV": {"covered": {"rev-vdW-DF2": -1.91, "r²SCAN+rVV10": -2.02, "optB88-vdW": -2.03, "RPBE": 0.16, "range": "2.19 eV, 143% of their mean size (0.12 eV without RPBE)", "signs": "differ, but only by RPBE's"}, "clean": {"rev-vdW-DF2": -1.17, "r²SCAN+rVV10": -1.08, "optB88-vdW": -1.25, "RPBE": 0.5}}, "rise_of_the_top_from_the_clean_face_eV": {"rev-vdW-DF2": -0.74, "r²SCAN+rVV10": -0.94, "optB88-vdW": -0.78, "RPBE": -0.34, "range": "0.60 eV, 86% of their mean size (0.20 eV without RPBE)", "signs": "agree"}, "entrance": "PET-MAD pressed the molecule through the layer onto the slab and lifted it off in several ways, and DFT relaxed only the highest point of the lowest one or two, with the height of its centre held and springs that keep its bonds from stretching far, which can raise it. A point whose layer then moved by over 0.8 Å is passed over, so the easiest way in may be lower. It lay 3.0 Å from the slab, and at -0.74 eV against the free molecule in rev-vdW-DF2. So no clear barrier over the gas was seen, but the potential may hide one further in. In rev-vdW-DF2 it takes 0.5 eV/Å to hold it there, so it's on a steep slope, and the top lies elsewhere.", "rates": {"about": "By transition-state theory, at kT/h over the highest in free energy of the top and the two sides, with no tunnelling, diffusion or count of equivalent paths. Where two fragments meet, a constant is per site, and is to be multiplied by both coverages. The adsorbate's atoms vibrate harmonically on a rigid slab, with imaginary modes and those under 50 cm⁻¹ raised to that, which understates the entropy of what is loosely bound. They leave out the layer's own vibrations and the entropy of its arrangements. The products apart have no energy here, so no rise to them is counted.", "°C": [200, 300, 400], "forward": {"rev-vdW-DF2_zero_point_change_to_the_top_eV": -0.1, "rev-vdW-DF2_prefactor_over_the_top_at_300_°C_per_s": "1.1e+12", "log10_rate_constant_per_s": {"rev-vdW-DF2": [9.9, 10.3, 10.6], "r²SCAN+rVV10": [4.1, 5.5, 6.5], "optB88-vdW": [11.5, 11.6, 11.7], "RPBE": [7.8, 8.5, 9.1], "range": [7.4, 6.1, 5.2], "range_without_RPBE": [7.4, 6.1, 5.2]}}, "from_the_gas": {"about": "Of an ideal gas that is trapped at every collision, and then either leaves or takes this step, on 15 sites a nm². It assumes a free way to where the path begins, which may be a ready hole in the layer, so the real chance may be orders of magnitude lower.", "collisions_per_site_and_s_at_10_Pa": [5200.0, 4700.0, 4400.0], "log10_chance_per_collision_if_the_way_in_is_free": {"rev-vdW-DF2": [0.0, 0.0, 0.0], "r²SCAN+rVV10": [0.0, 0.0, 0.0], "optB88-vdW": [0.0, 0.0, 0.0], "RPBE": [-8.4, -8.1, -7.9], "range": [8.4, 8.1, 7.9], "range_without_RPBE": [0.0, 0.0, 0.0]}}}, "in_rev-vdW-DF2": {"apart": {"Ru(tmm)(CO)3*": "Ru to 1 Al; C to 1 Al; O to 1 Al (×2)"}, "along_the_path": {"before": {"eV_against_the_top_on_the_structures_mesh": -0.36, "parting_Ru1–C16_Å": 2.03, "bonded": "Ru to 1 Al; C to 1 Al (×3); O to 1 Al (×2)"}, "top": {"eV_against_the_top_on_the_structures_mesh": 0.0, "parting_Ru1–C16_Å": 2.66, "bonded": "Ru to 1 Al; C to 1 Al (×3); O to 1 Al (×2); C to 3 Al and 1 Ru"}, "after": {"eV_against_the_top_on_the_structures_mesh": -0.14, "parting_Ru1–C16_Å": 3.41, "bonded": "Ru to 1 Al; C to 1 Al (×2); O to 1 Al (×2); C to 2 Al and 1 Ru"}}, "at_the_top": {"bonds_to_the_slab_Å": {"Ru1–Al(s)": [2.49], "C6–Al(s)": [2.41], "C9–Al(s)": [2.03], "C14–Al(s)": [2.54], "O15–Al(s)": [2.0], "C16–Al(s)": [1.97, 2.3, 2.39], "C16–Ru(s)": [2.22], "O17–Al(s)": [1.85]}, "own_bonds_Å": {"Ru1–C2": 2.26, "Ru1–C5": 2.43, "C2–C5": 1.41, "Ru1–C6": 2.37, "C5–C6": 1.45, "C5–C9": 1.47, "Ru1–C12": 1.89, "C12–O13": 1.15, "Ru1–C14": 1.81, "C14–O15": 1.21, "C16–O17": 1.33}, "bader_charge_e": -2.98, "bader_charges_e": {"Ru1": 0.34, "C2": -0.18, "C5": -0.02, "C6": -0.47, "C9": -0.62, "C12": 0.98, "O13": -1.08, "C14": 0.63, "O15": -1.27, "C16": -0.35, "O17": -1.26}, "work_function_eV": {"the_layer_alone": 5.49, "with_it": 5.3}, "wavenumbers_cm-1": "55i 48 82 90 104 136 147 169 178 204 251 255 285 295 309 346 408 434 445 457 474 477 498 524 545 589 606 637 667 710 848 888 947 961 1019 1044 1098 1114 1296 1324 1388 1425 1460 1681 2027 2795 2871 2992 3021 3036 3112", "to_the_nearest_spectators_Å": ["H10–H(l) 2.06", "H8–H(l) 2.09", "H8–H(l) 2.11"], "structure_Å": "Ru1 0.00 0.00 2.20; C2 -1.69 0.26 3.69; H3 -1.14 -0.27 4.48; H4 -2.10 1.23 3.97; C5 -2.33 -0.49 2.68; C6 -1.66 -1.70 2.24; H7 -1.04 -2.25 2.96; H8 -2.33 -2.44 1.75; C9 -3.53 -0.01 1.97; H10 -4.33 -0.75 2.16; H11 -3.88 0.95 2.39; C12 1.04 1.22 3.21; O13 1.69 1.88 3.88; C14 1.44 -1.06 1.94; O15 2.38 -1.80 1.75; C16 0.16 2.19 0.70; O17 0.65 3.22 1.37; Al(s) 0.63 0.03 -0.21; Al(s) -1.45 -1.96 -0.14; Al(s) -3.57 0.02 -0.06; Al(s) 2.73 -2.03 -0.21; Ru(s) 0.59 2.12 -1.48; Al(s) 0.65 4.26 -0.17; Al(s) -1.58 1.99 -0.19; H(l) -5.74 -2.12 1.54; H(l) -3.68 -2.14 0.19; H(l) -3.56 -4.13 1.54"}}, "run_times": ["a search for a fragment's layers with the learned potential PET-MAD (164 atoms): 2,407 s on 16 vCPUs (Intel Xeon).", "anneals by molecular dynamics, and relaxations with a learned potential, and not DFT (152 atoms): 103 s on one shared H100.", "relaxations with a learned potential, and not DFT (152 atoms): 1 s on one shared H100.", "rev-vdW-DF2 relaxation of a slab in our DFT code, 4 runs (152 atoms): 57 to 400 s each on 16 vCPUs (AMD EPYC, Intel Xeon).", "rev-vdW-DF2 single point on a slab in our DFT code, with a search for lower electronic states, 4 runs (152 to 169 atoms): 84 to 796 s each on 16 vCPUs (AMD EPYC, Intel Xeon).", "a search for a fragment's poses with the learned potential PET-MAD (143 atoms): 1,227 s on 16 vCPUs (AMD EPYC).", "a search for a step's saddles with the learned potential PET-MAD, 2 runs (143 to 169 atoms): 3,884 to 4,838 s each on 16 vCPUs (AMD EPYC).", "a search for a fragment's poses among spectators with the learned potential PET-MAD (169 atoms): 1,529 s on 16 vCPUs (AMD EPYC).", "rev-vdW-DF2 search for a saddle and its ends in our DFT code, with the learned potential PET-MAD choosing the steps (169 atoms): 8,859 s on 16 vCPUs (Intel Xeon).", "r²SCAN+rVV10 single point on a slab in our DFT code, with a search for lower electronic states, 2 runs (152 to 169 atoms): 183 to 278 s each on 16 vCPUs (AMD EPYC).", "optB88-vdW single point on a slab in our DFT code, with a search for lower electronic states, 2 runs (152 to 169 atoms): 80 to 149 s each on 16 vCPUs (AMD EPYC, Intel Xeon).", "RPBE single point on a slab in our DFT code, with a search for lower electronic states, 2 runs (152 to 169 atoms): 78 to 87 s each on 16 vCPUs (AMD EPYC, Intel Xeon).", "rev-vdW-DF2 force constants of an adsorbate by finite differences in our DFT code, 3 runs (169 atoms): 787 to 3,690 s each on 16 vCPUs (AMD EPYC, Intel Xeon)."]}